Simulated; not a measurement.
{"formula": "AgSnO(PO4)", "space_group": "C2/c", "property": "point defect", "of": {"defect": "Al on Sn's site"}, "method": {"name": "r²SCAN supercell at one k-point, searched from several starting structures in PBEsol, relaxed in VASP, given its energies by single points in our DFT code, corrected for its size, and set against HSE06's band edges", "program": "VASP 6.6.1 for the supercells' structures, with our DFT code for their energies, our DFT code for the band edges and the permittivity, and pydefect 0.10.1 for the correction", "known_error": "Twenty-four acceptors' levels were 0.26 eV from measured ones on average, and mostly too deep, and localised holes were up to 0.8 eV too deep; formation energies were 0.5 eV off for Schottky and Frenkel pairs, nearly all in halides, and a like calculation of neutral oxygen vacancies was 0.8 eV off. All those tests but the oxygen vacancies' had VASP's energies for the supercells, and not our DFT code's. The cells weren't relaxed again in our DFT code, which would usually change the energies only slightly. A capture's relaxation and emission peak are more sensitive to that."}, "notes": ["Charges from +1 to −1 were calculated, in a supercell of 80 atoms whose images lie 10.3 Å apart. There, at one mean-value k-point, away from Γ, VASP relaxed nine defect structures with PBEsol, and then, with r²SCAN, the best at each charge that the defect held. A relaxation stops, often at its first step in the second functional, once it is predicted to gain under 4 meV more in the first or 8 meV in the second, and that gain is counted. One that runs out of steps may have up to 50 meV left. The size correction (after Kumagai and Oba) uses a static permittivity of 8.1 to 11.5 by axis.", "The remaining notes are on the crystal's structure and ground state.", "r²SCAN puts Cu's and Ag's filled d levels too high, so such a compound's gap is typically 0.8 to 1.5 eV too narrow, and can close."], "caution": "Some of these results are doubtful; see the notes after them.", "values": {"host_band_gap_eV": 3.19, "stable_charges": [0, -1], "further_charges_may_be_stable": true, "transition_levels": [{"charges": "0/-1", "above_valence_band_eV": 1.5, "below_conduction_band_eV": 1.7, "kind": "hole localised at the defect"}], "formation_energy_with_fermi_level_at_valence_band_top_eV": {"0": 0.81, "-1": 2.3}, "formation_energy_with_fermi_level_in_mid_gap_eV": 0.71, "growth_for_these_energies": {"chemical_potentials_from_elements_at_0_K_eV": {"Al": -7.29, "Sn": -3.84}, "in_equilibrium_with": ["the phases into which the crystal would decompose, in its place", "elemental Ag", "solid SnO₂ from the Materials Project", "solid Ag₃PO₄ (structure by analogy)", "solid AgSn₂(PO₄)₃ (structure by analogy)", "solid AlPO₄ from the Materials Project"]}, "unpaired_electrons": {"0": 1, "-1": 0}, "capture_of_a_carrier": {"charge_before": 0, "captures": "electron", "zero_phonon_line_eV": 1.7, "relaxation_energy_eV": 0.98, "mean_phonon_energy_meV": 64, "huang_rhys_factor": 15.3, "classical_barrier_to_nonradiative_capture_eV": 0.13, "emission_peak_if_radiative_eV": 0.71, "emission_width_at_300_K_eV": 0.64}}, "structure": {"cell": {"a": 6.944, "b": 8.795, "c": 7.253, "beta": 116.1}, "sites": [["Ag", "4e", 0, 0.3363, 0.25], ["Sn", "4a", 0, 0, 0], ["P", "4e", 0, 0.6818, 0.25], ["O", "4e", 0, 0.0827, 0.25], ["O", "8f", 0.0905, 0.2173, 0.6317], ["O", "8f", 0.1779, 0.4233, 0.9006]], "relaxed_in": "r²SCAN", "starting_structure": "a calculated one from the Alexandria database"}, "ground_state": {"method": "r²SCAN", "program": "our DFT code", "energy_above_hull_meV_per_atom": 30, "magnetic_order": "none"}, "notes_on_the_results": {"notes": ["Aligned by the mean electrostatic potential, HSE06's valence-band top lies 0.94 eV below r²SCAN's, and its conduction-band bottom 0.35 eV above r²SCAN's, whose gap is 1.91 eV with the supercell's settings. These values leave out spin–orbit coupling, which narrows the ground state's gap by 0.06 eV. Unless it is said below, a deep level stays put while those edges move, so its depth changes by that edge's shift.", "The formation energies and levels are from single points in our DFT code with r²SCAN, at the same k-point, on the structures that VASP relaxed: the perfect cell's and the defect's at charges of +1, 0 and −1, and also as the trapped hole distorts it. The elements' energies are our DFT code's too, as the chemical potentials are. The structures, the spins, the orbitals that decide which states count and the relaxation that follows a capture are VASP's. So are r²SCAN's own gap and band edges above, and the energy by which the perfect crystal traps a carrier, which therefore compares only roughly with the energies here.", "At the level (0/−1) the hole is localised on a single Ag (one with 4 O neighbours). Its energy is taken from the orbital that it empties, in the distorted cell with that orbital filled, since r²SCAN would spread it out, and moves with the valence-band top from r²SCAN to HSE06. It isn't known whether the defect can turn positive, since no starting structure put a second hole into the first one's distortion.", "At a charge of −1, it has 6 O at 1.82 to 2.03 Å, where Sn had 6 O at 1.95 to 2.13 Å. At a charge of 0 the defect has the localised hole. 72% of its orbital is on one Ag, with 13% on one O nearby. The Ag's 4 bonds to O, of 2.24 to 2.59 Å, change by between −0.18 and +0.24 Å. The Ag moves 0.26 Å relative to those neighbours.", "By these energies the crystal can't form from O₂ at 1000 K and 1 bar (−1.10 eV for O), so, of the growths that its competing phases allow, the one that needs the least of that gas is taken, whether or not it is the best. These energies put the crystal 30 meV per atom above its competing phases of other formulas, so it is taken as level with them, which narrows the chemical potentials' range or fixes them.", "At a charge of 0 the defect can capture an electron from the conduction-band bottom, which frees 1.70 eV. The atoms then move, by 3.9 amu^½ Å in mass-weighted distance, and give 0.98 eV to phonons, so the emission peaks at 0.71 eV. Of that relaxation, 0.33 eV is the correction for the cell's size, mostly for the ions' polarisation beyond it. The motion and its forces are only those within the cell. By the forces that set off that motion, the phonons' mean energy is 64 meV, and so the Huang–Rhys factor is 15. That makes the band 0.59 eV wide at half its height in the cold, and 0.64 eV at 300 K. The two states' parabolas cross 0.13 eV up, which is the classical barrier to capture without light. Any error in HSE06's gap passes into these energies. Stiff modes rule the phonons' mean energy, so the Huang–Rhys factor is a lower bound. In our tests in GaN, this method's emission peaks were 0.15 to 0.9 eV too low.", "By this method a hole also traps itself in the perfect crystal, by 0.87 eV, so no more than the rest of its depth binds it to the defect.", "With the Fermi level less than 0.89 eV below the conduction-band bottom its energy is below zero, so it would form until it had pushed the Fermi level back.", "Only the nearest neighbours are listed, so longer bonds may be left out. HSE06 often makes so wide a gap too narrow, by a few tenths of an eV or, in the widest, by over 2 eV, so levels may lie further from one edge or both than is given, and one just inside the true gap may be missed. The edges' error also passes into the formation energies of charged states, and of those with a shallow or localised carrier."]}, "run_times": {"this_property": ["Our DFT code, r²SCAN single point (16 atoms, 48 k-points): 16 s on 4 vCPUs (Intel Xeon).", "Our DFT code, HSE06 single point with band energies (16 atoms, 48 k-points, bands at 2 k-points): 29 s on 16 vCPUs (AMD EPYC).", "Our DFT code, r²SCAN single point with band energies (16 atoms, 100 k-points, bands at 4 k-points): 20 s on 4 vCPUs (Intel Xeon).", "Our DFT code, r²SCAN DFPT Γ-point phonons, permittivity and Born charges with their ground state (16 atoms, 84 k-points, further k-points of its own for the field's response): 1.9 min on 16 vCPUs (Intel Xeon).", "pydefect, finite-size charge corrections, 18 runs: 2 to 4 s each on 4 vCPUs, summing to 46 s.", "Our DFT code, r²SCAN single point, 5 runs (80 atoms, 1 k-point): from 26 s (charged cell) to 53 s (spin-polarised) on 4 vCPUs (Intel Xeon), summing to 2.8 min.", "Our DFT code, r²SCAN single point with band energies (16 atoms, 100 k-points, bands at 15 k-points): 17 s on 4 vCPUs (Intel Xeon).", "Its runs, timed or not, include those on the perfect crystal, and any on an element, but not those behind its hull of competing phases."]}}